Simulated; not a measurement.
{"formula": "BaSr3O4", "space_group": "Cmmm", "property": "vacancy", "of": {"defect": "Sr vacancy", "site": ["Sr", "4f", 0.25, 0.25, 0.5], "charge": 0}, "method": {"name": "r²SCAN supercell, relaxed in a fixed cell", "program": "dft", "known_error": "In 25 pure metals the vacancy's energy was 0.3 eV from the measured one on average and up to 1.1 eV off, and five vacancies other than O's in compounds with a gap were 0.2 to 1.1 eV too low; no alloy or metallic compound was checked, and of magnetic compounds only two oxides, whose O vacancies were 0.3 and 0.9 eV too high."}, "notes": ["Those differ slightly, which adds to the error of any difference between the runs, and can by itself fail a check.", "It is in a supercell of 64 atoms that repeats every 10.5 Å.", "In the compound the chemical potential of Sr is at most its element's, and wherever it is lower, the vacancy costs less by as much.", "Only the neutral defect was calculated, though in a crystal with a gap a charged one may cost less.", "An element's sites are numbered in the order in which the structure lists them.", "The remaining notes are on the crystal's structure and ground state.", "The gap in r²SCAN is typically 20 to 30% too narrow, by our tests."], "caution": "Some of these results are doubtful; see the notes after them.", "structure": {"cell": {"a": 7.45, "b": 10.521, "c": 3.715}, "sites": [["Ba", "2a", 0, 0, 0], ["Sr", "2b", 0.5, 0, 0], ["Sr", "4f", 0.25, 0.25, 0.5], ["O", "4h", 0.261, 0, 0.5], ["O", "4i", 0, 0.255, 0]], "relaxed_in": "r²SCAN", "starting_structure": "a calculated one from the Alexandria database"}, "values": {"formation_energy_with_its_atom_put_in_its_element_eV": 7.44, "the_same_with_no_atom_moved_eV": 9.08, "element_as": "fcc Sr (space group Fm-3m, ferromagnetic in r²SCAN, unlike the real metal; the moments lower that metal by about 8 meV per Sr atom)", "change_of_net_moment_muB": null}, "ground_state": {"method": "r²SCAN", "program": "dft", "energy_above_hull_meV_per_atom": 26, "magnetic_order": "none"}, "notes_on_the_results": {"notes": ["Of the sites that DFT relaxed, the cheapest is Sr2.", "Relaxing moves the nearest atoms: 6 O by 0.22 to 0.32 Å outwards.", "It has no moment. A state with 0.5 μB lies 0.06 eV lower in this cell. It was set aside, since it lies higher once each has its estimated correction for band filling. That estimate is rough for such a vacancy, so its moment is unsure. The crystal's gap in r²SCAN is 3.17 eV, and the vacancy leaves 2.0 holes in the valence band or near it. Electrons or holes crowd the band of so small a cell, and an estimate of that, 0.29 eV, has been taken off the energy. Even so, the vacancy's energy can lie 0.5 eV from a lone one's.", "Many real oxides, nitrides and halides trap a hole on one or two anions beside a cation's vacancy, and a functional without exact exchange tends to spread it. So such a vacancy's empty levels may lie much deeper in the gap, and nothing here shows that it is a shallow acceptor.", "A learned potential (PET-OMat) gave DFT its first guesses, and found no other low minimum by pushing the atoms around this vacancy. From the undistorted crystal, DFT reached the same energy. Seven further starting structures for DFT had a new bond between two of the vacancy's anions. Those gave no clearly lower form. Also relaxed: Sr1 from its first guess, 0.54 eV higher (its largest move is O's 0.27 Å); Sr2 from a starting structure with bonded anions, 0.73 eV higher (its largest move is O's 2.78 Å and its shortest new contact is O–O at 1.47 Å); Sr2 from a starting structure with bonded anions, 0.82 eV higher (its largest move is O's 3.03 Å and its shortest new contact is O–O at 1.47 Å); Sr2 from a starting structure with bonded anions, 1.39 eV higher; Sr1 from a starting structure with bonded anions, 1.53 eV higher; Sr1 from a starting structure with bonded anions, 1.70 eV higher; Sr1 from a starting structure with bonded anions, 2.10 eV higher.", "The remaining notes are on the crystal's structure and ground state.", "Learned potentials relaxed some other structures of this formula and put them higher, and DFT didn't calculate them, so one may still be lower."]}, "run_times": {"this_property": ["The learned potential PET-OMat, relaxations of a supercell with a vacancy (63 atoms, 2 defect positions): 45 s on 16 vCPUs (Intel Xeon).", "r²SCAN relaxation in a fixed cell, 14 runs (9 k-points): from 19 s (63 atoms, 5 steps) to 1.8 min (63 atoms, 15 steps) on 16 vCPUs (Intel Xeon), summing to 12 min.", "r²SCAN single point, 23 runs (63 atoms): from 16 s (16 k-points) to 82 s (9 k-points, spin-polarised) on 16 vCPUs, summing to 15 min.", "r²SCAN single point, 2 runs (8 atoms): 7 s (72 k-points) and 8 s (128 k-points) on 4 vCPUs (Intel Xeon).", "r²SCAN single point, 2 runs (63 atoms, 9 k-points, spin-polarised): 2.2 to 9.6 min each on 16 vCPUs (Intel Xeon).", "r²SCAN single point, 2 runs (63 atoms, 9 k-points, spin-polarised): 4.2 to 4.7 min each on 4 vCPUs (Intel Xeon).", "Together these used 11 vCPU-hours.", "Its runs, timed or not, include those on the perfect crystal, but not any shared ones behind its element's energy."]}}